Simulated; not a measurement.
{"formula": "LiCu2BP2O8(OH)2", "space_group": "C2/c", "property": "band gap and magnetic moments under pressure", "method": {"name": "r²SCAN, from cells of slightly less and more volume with the shape and atoms relaxed, at 0 K", "program": "dft", "known_error": "In our tests of r²SCAN on nine mostly stiff crystals without moments, the gap's dE/d ln V was on average 1.0 eV from the measured one and its dE/dP 7 meV per GPa, though a soft crystal's error per GPa can be many times that, and those tests say nothing of a magnet's slopes."}, "notes": ["The remaining notes are on the crystal's structure and ground state.", "A real form can lie above another if it is made at high pressure or temperature. DFT can also misrank two forms, as r²SCAN puts rutile above anatase, and hcp Co above bcc.", "r²SCAN can choose the wrong magnetic order, or give one to a crystal that really has none."], "caution": "The crystal's structure or ground state is in some doubt; see the notes after the results.", "structure": {"cell": {"a": 15.19, "b": 4.764, "c": 9.623, "beta": 91.19}, "sites": [["Li", "4c", 0.25, 0.25, 0], ["Cu", "8f", 0.149, 0.2069, 0.7303], ["H", "8f", 0.0719, 0.1419, 0.0798], ["B", "4e", 0, 0.2217, 0.25], ["P", "8f", 0.1433, 0.3212, 0.4127], ["O", "8f", 0.0527, 0.4027, 0.3426], ["O", "8f", 0.0543, 0.0404, 0.1621], ["O", "8f", 0.1464, 0.4303, 0.5618], ["O", "8f", 0.156, 0.0021, 0.4066], ["O", "8f", 0.2136, 0.4866, 0.3321]], "relaxed_in": "r²SCAN", "starting_structure": "a measured one from the Crystallography Open Database"}, "values": {"gap_slope_with_pressure_meV_per_GPa": -46.3, "gap_slope_with_log_volume_eV": 2.9, "least_direct_gap_slope_with_log_volume_eV": 2.67, "log_moment_slope_with_log_volume": 0.04, "hydrostatic_bulk_modulus_GPa": 62.6}, "ground_state": {"method": "r²SCAN", "program": "dft", "energy_above_hull_meV_per_atom": 8, "band_gap_eV": 1.47, "magnetic_order": "ferromagnetic"}, "notes_on_the_results": {"notes": ["With 2% less and more volume (steps of 0.02 in ln V), and the shape and atoms relaxed, in the same magnetic order, the pressure changes by +1.36 and −1.15 GPa, which is a bulk modulus of 62.6 GPa. Each 1% of volume changes a by 0.47%, b by 0.36% and c by 0.18%, and the angles too.", "The r²SCAN gap changes by −56 meV when squeezed and by +60 meV when stretched, so dE/d ln V is 2.90 eV and dE/dP is −46.3 meV per GPa.", "The least direct gap changes by −50 meV when squeezed and by +57 meV when stretched, so its dE/d ln V is 2.67 eV and its dE/dP is −42.6 meV per GPa.", "The integral of the spin density's size, which is 0.12 μB per atom, changes by −0.09% when squeezed and by +0.08% when stretched, so d ln m/d ln V is 0.04. The net moment doesn't change.", "The remaining notes are on the crystal's structure and ground state.", "The crystal lies 8 meV per atom above another structure of this formula, a measured one (COD 7021321) in space group P2_12_12_1.", "Without a U, the gap in r²SCAN of a compound with moments on an open d shell can be several times too narrow."]}, "run_times": {"this_property": ["r²SCAN relaxation in a fixed cell, 7 runs (36 atoms, 108 k-points, spin-polarised): from 31 s (2 steps) to 77 s (6 steps) on 16 vCPUs (AMD EPYC), summing to 6.8 min.", "r²SCAN single point with band energies, 3 runs (36 atoms, 108 k-points, bands at 21 k-points, spin-polarised): 23 to 26 s each on 16 vCPUs (AMD EPYC), summing to 74 s.", "Together these used 2.1 vCPU-hours."]}}